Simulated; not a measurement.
{"formula": "BaCu2GeS4", "space_group": "P3_121", "property": "relaxed structure and ground state", "method": {"name": "PBE", "program": "VASP 6.6.1", "in_general": "The crystal is relaxed with density functional theory in VASP, a plane-wave PAW code, using PBE, a GGA functional, with spin. DFT starts from a learned potential's guess (PET-MAD or PET-OMat) where that lies near the starting structure, and from the starting structure too where the guess goes far. A few collinear magnetic orders are tried wherever a moment survives, and the relaxation keeps the starting symmetry unless such an order lowers it. All this is at 0 K, for perfectly ordered crystals, without zero-point energy, spin–orbit coupling, a Hubbard U or long-range dispersion forces. VASP gives the energies, forces and stresses, and our own optimiser moves the atoms and the cell, with the stress corrected for the finite cutoff."}, "values": {"volume_Å3_per_atom": 22.15, "density_g_per_cm3": 4.36, "formation_energy_eV_per_atom": -0.826, "band_gap_eV": 0.92, "least_direct_gap_eV": 0.92, "magnetic_order": "none"}, "structure": {"cell": {"a": 6.283, "c": 15.553}, "sites": [["Ba", "3a", 0.433, 0, "1/3"], ["Cu", "6c", 0.0698, 0.4253, 0.4224], ["Ge", "3b", 0.2887, 0, "5/6"], ["S", "6c", 0.0472, 0.5325, 0.0522], ["S", "6c", 0.0963, 0.7637, 0.4984]], "relaxed_in": "PBE", "starting_structure": "a measured one from the Crystallography Open Database", "before_relaxation": {"space_group": "P3_1", "cell": {"a": 6.215, "c": 15.534}, "sites": [["Ba", "3a", 0, 0.4363, 0], ["Cu", "3a", 0.0746, 0.4109, 0.7561], ["Cu", "3a", 0.4083, 0.075, 0.9097], ["Ge", "3a", 0, 0.286, 0.4991], ["S", "3a", 0.0379, 0.5199, 0.3892], ["S", "3a", 0.0931, 0.7626, 0.8316], ["S", "3a", 0.3298, 0.2375, 0.5051], ["S", "3a", 0.5166, 0.037, 0.2816]]}}, "measured": ["Measured at an unlisted temperature, in space group P3_1: a = 6.215 Å and c = 15.534 Å (Zeitschrift für Naturforschung B 34, 386, 1979; COD 7221250). The relaxed volume is 2.3% larger. The relaxed crystal is more symmetric than the measured one: its cell's shape differs by strains of up to 0.6%, and its atoms are displaced by up to 0.13 Å."], "notes_on_the_results": {"notes": ["Relaxed BaCu₂GeS₄: space group P3_121, 24 atoms in the primitive cell, 22.15 Å³ per atom, 4.36 g/cm³", "The crystal began in space group P3_1 with 24 atoms in the primitive cell, and ended within 0.03 Å of this higher symmetry.", "Neighbours: Ba has 8 S at 3.18 to 3.27 Å. Cu has 4 S at 2.34 to 2.40 Å [CuS₄, with angles of 96 to 130°]. Ge has 4 S at 2.27 Å [GeS₄ tetrahedron, angles 105 to 117°]. S1 has 1 Ge at 2.27 Å, 2 Cu at 2.34 and 2.40 Å and 2 Ba at 3.23 and 3.27 Å. S2 has 1 Ge at 2.27 Å, 2 Cu at 2.35 and 2.36 Å and 2 Ba at 3.18 and 3.21 Å. The shortest Ba–Cu distance is 3.45 Å and Cu–Ge 3.70 Å.", "DFT ends in this structure both from the starting structure and from a learned potential's guess.", "Formation energy: −0.826 eV per atom, from bcc Ba (space group Im-3m), fcc Cu (space group Fm-3m), Ge (space group Fd-3m) and orthorhombic S₈ (space group Fddd).", "Magnetism: no moments survive from a start with parallel spins.", "Band gap (PBE): 0.92 eV, direct, at Γ."], "on_the_method": {"caveats": ["It was published in P3₁, but has P3₁21 within 0.1 Å."]}}, "run_times": {"this_calculation": ["The learned potential PET-MAD, first guess at the structure, which DFT may not use (24 atoms): 11 s on 4 vCPUs (Intel Xeon).", "VASP, PBE single point, 4 runs (24 atoms): from 45 s (9 k-points, spin-polarised, light settings) to 4.9 min (72 k-points) on 32 vCPUs, summing to 11 min.", "The learned potential PET-OMat, finite-difference Hessian to precondition DFT's relaxation, 5 runs (24 atoms): 9 to 20 s each on 4 vCPUs (AMD EPYC), summing to 70 s.", "VASP, PBE relaxation, 5 runs (24 atoms): from 1.9 min (9 k-points, 2 steps) to 3.4 min (50 k-points, 1 step) on 32 vCPUs (AMD EPYC), summing to 13 min.", "VASP, PBE single point with band energies (24 atoms, 50 k-points, bands at 74 k-points): 8.4 min on 32 vCPUs (AMD EPYC).", "Together these used 18 vCPU-hours."]}}